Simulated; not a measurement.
{"formula": "Sr3AlP3", "space_group": "Cmce", "property": "spin–orbit splittings at the band edges", "method": {"name": "r²SCAN with spin–orbit coupling", "program": "dft", "known_error": "In our tests on 11 semiconductors with no atom heavier than tellurium, r²SCAN's split-off energies were typically 5% under the measured ones (in Carrier and Wei, arXiv:cond-mat/0403409), while its gaps are usually too narrow, and its spin splittings have had only one test against measurement (Sakano et al., arXiv:1205.3005)."}, "notes": ["The bands, and so the gap, were made self-consistent with spin–orbit coupling, with no atom moved.", "The crystal has an inversion, which with time reversal keeps every level twofold, so no band's spins are split.", "The remaining notes are on the crystal's structure and ground state.", "The gap in r²SCAN+rVV10 is typically 20 to 30% too narrow, by our tests."], "caution": "The crystal's structure or ground state is in some doubt; see the notes after the results.", "structure": {"cell": {"a": 18.642, "b": 6.435, "c": 12.372}, "sites": [["Sr", "8f", 0, 0.1688, 0.1529], ["Sr", "16g", 0.1772, 0.1848, 0.8684], ["Al", "8d", 0.4159, 0, 0], ["P", "8f", 0, 0.2075, 0.4003], ["P", "16g", 0.1576, 0.2004, 0.6189]], "relaxed_in": "r²SCAN+rVV10", "starting_structure": "a calculated one from the Alexandria database"}, "values": {"r²SCAN_gap_without_the_coupling_eV": 1.43, "r²SCAN_gap_with_the_coupling_eV": 1.43, "valence_top_at": "Γ", "conduction_bottom_at": "Γ", "valence_spin_splitting_meV": 0, "valence_spin_splitting_coefficient_α_eV_Å": 0, "conduction_spin_splitting_meV": 0, "conduction_spin_splitting_coefficient_α_eV_Å": 0}, "ground_state": {"method": "r²SCAN+rVV10", "program": "dft", "energy_above_hull_meV_per_atom": 0, "magnetic_order": "none"}, "notes_on_the_results": {"notes": ["Without the coupling, neither edge is a threefold level that lies clear of the other bands, so no split-off energy is given.", "The remaining notes are on the crystal's structure and ground state.", "Learned potentials relaxed some other structures of this formula and put them higher, and DFT didn't calculate them, so one may still be lower."]}, "run_times": {"this_property": ["r²SCAN single point (28 atoms, 12 k-points): 15 s on 4 vCPUs (AMD EPYC).", "r²SCAN single point (28 atoms, 48 k-points): 19 s on 16 vCPUs (AMD EPYC).", "r²SCAN single point with band energies (28 atoms, 12 k-points, bands at 31 k-points): 17 s on 16 vCPUs (AMD EPYC).", "r²SCAN single point with band energies (28 atoms, 12 k-points, bands at 4 k-points): 19 s on 4 vCPUs (AMD EPYC).", "r²SCAN+SOC single point with band energies (28 atoms, 12 k-points, with a search for the band edges over many further k-points): 29 s on 16 vCPUs (AMD EPYC).", "Together these used 20 vCPU-minutes."]}}